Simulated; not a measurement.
{"formula": "MnAlPaO5", "space_group": "C2/c", "property": "relaxed structure and formation energy", "method": {"name": "r²SCAN+U (U = 1.7 eV on Mn)", "program": "dft", "known_error": "On oxides and halides with a U in our tests, it missed measured formation enthalpies by 0.03 eV per atom and volumes by 1% on average."}, "notes": ["A learned potential took the relaxation's first steps, and DFT finished it. No distortion of lower symmetry was looked for, except any that an order of spins or orbitals brings, so the crystal may be unstable against one.", "The values with spin–orbit coupling rest on a further run, with no atom moved and the spins started along c. All the others leave it out. With Pa to Cm we haven't tested the coupling's effect on the formation energy against measurement, and it can differ much between functionals and between programs.", "The hull is built from a list of measured and predicted phases of these elements, in the same method. Most of those were relaxed by a learned potential and then loosely by DFT, which in a few left the potential's cell as it was.", "The energies of the metals with a U, and of O₂, F₂ and Cl₂, each have a shift that is fitted to measured formation enthalpies.", "A label such as O1 counts that element's sites, in the structure's order.", "Our list of phases has no other structure of this formula, so none was compared.", "Few compounds of Pa have been made, so a missing competing phase is likelier than usual.", "Protactinium has no stable isotope, so this crystal is radioactive.", "In our tests on oxides of divalent Mn or Ni, the gap in r²SCAN with a U was mostly too narrow, by up to 1.8 eV.", "With spin–orbit coupling a gap in r²SCAN+U is usually too narrow, so it needn't be nearer the real one than the gap without.", "r²SCAN+U can choose the wrong magnetic order, or give one to a crystal that really has none."], "structure": {"cell": {"a": 5.859, "b": 9.229, "c": 6.75, "beta": 100.32}, "sites": [["Mn", "4e", 0, 0.3264, 0.25], ["Al", "4a", 0, 0, 0], ["Pa", "4e", 0, 0.6645, 0.25], ["O", "4e", 0, 0.9041, 0.25], ["O", "8f", 0.1499, 0.1668, 0.1146], ["O", "8f", 0.184, 0.4164, 0.4982]], "relaxed_in": "r²SCAN+U (U = 1.7 eV on Mn)", "before_relaxation": {"source": "a calculated one from the Alexandria database", "space_group": "C2/c", "cell": {"a": 5.867, "b": 9.409, "c": 6.829, "beta": 99.22}, "sites": [["Mn", "4e", 0, 0.3245, 0.25], ["Al", "4a", 0, 0, 0], ["Pa", "4e", 0, 0.6661, 0.25], ["O", "4e", 0, 0.9043, 0.25], ["O", "8f", 0.1534, 0.1632, 0.1135], ["O", "8f", 0.1815, 0.4124, 0.5022]]}}, "values": {"formation_energy_eV_per_atom": -3.058, "energy_above_hull_meV_per_atom": 272, "band_gap_eV": 2.12, "gap_is_direct": false, "least_direct_gap_eV": 2.16, "density_g_per_cm3": 7.27, "volume_Å3_per_atom": 11.22, "magnetic_order": "antiferromagnetic", "kind_of_order_is_decided_in_this_method": true, "net_moment_μB_per_formula_unit": 0.0, "formation_energy_with_spin_orbit_eV_per_atom": -3.069, "band_gap_with_spin_orbit_eV": 1.94, "dimensions_of_bonding": 3, "is_polar": false, "nearest_neighbours_Å": {"Al–O": 1.87, "Mn–O": 2.0, "Pa–O": 2.09}, "neighbours": {"Mn": "4 O (2 at 2.00 and 2 at 2.02 Å) and 1 Pa at 3.12 Å [MnO₄, with angles of 86, 98, 118 and 131°]", "Al": "6 O (2 at 1.87, 2 at 1.91 and 2 at 2.00 Å) [AlO₆ octahedron, angles 85 to 95°]", "Pa": "5 O (2 at 2.09, 1 at 2.21 and 2 at 2.30 Å) and 1 Mn at 3.12 Å [4 more O at 2.91 to 2.93 Å]", "O1": "2 Al at 1.91 Å (125° apart) and 1 Pa at 2.21 Å", "O2": "1 Al at 1.87 Å, 1 Mn at 2.02 Å and 1 Pa at 2.09 Å", "O3": "1 Mn at 2.00 Å, 1 Al at 2.00 Å (Mn–O–Al 122°) and 1 Pa at 2.30 Å"}, "shortest_distances_of_other_pairs_Å": {"Al–Al": 3.38, "Mn–Al": 3.45, "Al–Pa": 3.46}, "lowest_mixture_of_other_formulas": [{"formula": "MnPa2O6", "space_group": "C2/c", "share_of_atoms": 0.562, "formation_energy_eV_per_atom": -3.568, "structure_is_from": "our own calculations"}, {"formula": "MnAl2O4", "space_group": "Fd-3m", "share_of_atoms": 0.438, "formation_energy_eV_per_atom": -3.024, "structure_is_from": "the Materials Project"}], "energy_above_that_mixture_meV_per_atom": 272}, "notes_on_the_results": {"notes": ["Through its 4 O, Mn shares corners with 4 Al and 4 Pa. Through its 6 O, Al shares corners with 4 Mn, 2 Al (Al–O–Al 125°) and 6 Pa. Through its 5 O, Pa shares corners with 4 Mn and 6 Al.", "The formation energy is relative to Mn's fitted energy, fcc Al, tetragonal Pa and O₂'s fitted energy.", "Occupations of the d shells' natural orbitals, out of 1 for each spin, with U = 1.7 eV on Mn: Mn, majority 0.99, 0.98 × 2, 0.97, 0.95 and minority 0.10 × 2, 0.07, 0.04 × 2.", "The band gap is indirect, from a point near k = (0.32, 0, 0.02) to the zone-boundary point k = (0, 1, 0). The least direct gap lies at a point near k = (0.33, 0, 0.06). Here k is in the reciprocal axes of the conventional cell."]}, "run_times": {"relaxation_and_ground_state": ["The learned potential PET-OMat, first guess at the structure, which DFT may not use (16 atoms): 9 s on 4 vCPUs (Intel Xeon).", "r²SCAN+U single point, 6 runs (16 atoms, spin-polarised): from 15 s (30 k-points, light settings) to 57 s (60 k-points) on 4 vCPUs (Intel Xeon), summing to 2.5 min.", "r²SCAN+U single point, 10 runs (spin-polarised): from 5 s (32 atoms, 24 k-points, light settings) to 32 s (16 atoms, 245 k-points) on 16 vCPUs, summing to 2.9 min.", "r²SCAN+U relaxation, 2 runs (16 atoms, spin-polarised): 72 s (60 k-points, 11 steps) and 1.7 min (245 k-points, 5 steps) on 16 vCPUs (Intel Xeon).", "r²SCAN+U single point with band energies, 3 runs (16 atoms, 245 k-points, spin-polarised): from 29 s (bands at 118 k-points) to 57 s (bands at 25 k-points) on 16 vCPUs, summing to 2.3 min.", "r²SCAN+U single point with band energies (16 atoms, 30 k-points, bands at 14 k-points, spin-polarised): 73 s on 4 vCPUs (Intel Xeon).", "r²SCAN+U+SOC single point with band energies, 2 runs (16 atoms, 30 k-points): 79 s (bands at 14 k-points) and 11 min (with a search for the band edges over many further k-points) on 16 vCPUs (Intel Xeon).", "Together these used 5.8 vCPU-hours."]}}